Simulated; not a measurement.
{"formula": "Y4N2S3", "space_group": "Pnnm", "property": "point defect", "of": {"defect": "Zr on Y's site", "site": ["Y", "4g", 0.213, 0.4366, 0]}, "method": {"name": "r²SCAN supercell at one k-point, searched from several starting structures in PBEsol, corrected for its size, and set against HSE06's band edges", "program": "VASP 6.6.1, with our DFT code for the band edges and the permittivity, and pydefect 0.10.1 for the correction"}, "notes": ["Charges from +1 to −1 were calculated, in a supercell of 72 atoms whose images lie 10.1 Å apart. There, at one mean-value k-point, away from Γ, VASP relaxed eleven defect structures with PBEsol, and then, with r²SCAN, the best at each charge that the defect held. A relaxation stops, often at its first step in the second functional, once it is predicted to gain under 4 meV more in the first or 8 meV in the second, and that gain is counted. One that runs out of steps may have up to 50 meV left. The size correction (after Kumagai and Oba) uses a static permittivity of 14.9 to 16.5 by axis. Of two sites it is on the one that is lowest at a charge of +1, by 0.30 eV in PBEsol. Its other charges were started only there, and on another site its levels may differ.", "Where Zr has a partly filled d or f shell, its levels are less sure, since r²SCAN misplaces such a shell.", "Only the nearest neighbours are listed, so longer bonds may be left out.", "The remaining notes are on the crystal's structure and ground state.", "The gap in r²SCAN is typically 20 to 30% too narrow, by our tests."], "caution": "Some of these results are doubtful; see the notes after them.", "structure": {"cell": {"a": 6.567, "b": 14.654, "c": 3.807}, "sites": [["Y", "4g", 0.213, 0.4366, 0], ["Y", "4g", 0.2849, 0.1552, 0], ["N", "4g", 0.1231, 0.5835, 0], ["S", "2a", 0, 0, 0], ["S", "4g", 0.2974, 0.7972, 0]], "relaxed_in": "r²SCAN", "starting_structure": "a calculated one from the Materials Project"}, "values": {"host_band_gap_eV": 2.13, "stable_charges": [1, 0], "further_charges_may_be_stable": true, "transition_levels": [{"charges": "+1/0", "above_valence_band_eV": null, "below_conduction_band_eV": null}], "formation_energy_with_fermi_level_at_valence_band_top_eV": {"+1": -1.09, "0": null, "-1": 2.97}, "formation_energy_with_fermi_level_in_mid_gap_eV": -0.03, "growth_for_these_energies": {"favours_the_defect": "most", "chemical_potentials_from_elements_at_0_K_eV": {"Zr": -2.01, "Y": -1.81}, "in_equilibrium_with": ["the phases into which the crystal would decompose, in its place", "solid YN from the Materials Project", "solid Y₅ZrN₆ from Alexandria"]}, "unpaired_electrons": {"+1": 0, "0": 1}}, "ground_state": {"method": "r²SCAN", "program": "our DFT code", "energy_above_hull_meV_per_atom": 42, "magnetic_order": "none"}, "notes_on_the_results": {"notes": ["Aligned by the mean electrostatic potential, HSE06's valence-band top lies 0.49 eV below r²SCAN's, and its conduction-band bottom 0.13 eV above r²SCAN's, whose gap is 1.51 eV with the supercell's settings. Unless it is said below, a deep level stays put while those edges move, so its depth changes by that edge's shift.", "It isn't known whether the defect can turn negative.", "At a charge of +1, it has 2 N at 2.04 Å and 4 S at 2.72 to 2.81 Å, where Y had 2 N at 2.23 Å and 4 S at 2.79 to 2.84 Å. At a charge of 0 the defect has the localised electron. 25% of its orbital is on one Zr, with 6% on one Y nearby. The Zr's 2 bonds to N, of 2.04 Å, shorten by 0.01 Å, and its 4 bonds to S, of 2.72 to 2.81 Å, lengthen by between 0.02 and 0.09 Å.", "These energies put the crystal 20 meV per atom above its competing phases of other formulas, which is within the functional's error, so it is taken as level with them, which narrows the chemical potentials' range or fixes them.", "The following capture's numbers are only for information, and aren't settled, since the energy of one of its two charges isn't. At a charge of 0 the defect can capture a hole from the valence-band top, which frees 1.74 eV. The atoms then move, by 1.2 amu^½ Å in mass-weighted distance, and give 0.29 eV to phonons, so the emission peaks at 1.45 eV. Of that relaxation, 0.15 eV is the correction for the cell's size, mostly for the ions' polarisation beyond it. The motion and its forces are only those within the cell. By the forces that set off that motion, the phonons' mean energy is 44 meV, and so the Huang–Rhys factor is 6.7. That makes the band 0.27 eV wide at half its height in the cold, and 0.32 eV at 300 K. The two states' parabolas cross 1.8 eV up, which is the classical barrier to capture without light. Any error in HSE06's gap passes into these energies.", "At a charge of 0 the electron is loosely trapped. In our tests such ones came out up to 1.1 eV deeper than in HSE06, so that charge's energy and levels aren't settled.", "These numbers aren't settled, and are only for information. With the Fermi level at the valence-band top, the formation energy came out at 0.65 eV at a charge of 0. A localised carrier's energy is from an orbital of the distorted cell without it, and moves with its band edge from r²SCAN to HSE06. Counted from the valence-band top, the runs put the level (+1/0) at 1.74 eV.", "N₂ is taken as no richer than at 1000 K and 1 bar, and all else is at 0 K. With the Fermi level less than 1.09 eV above the valence-band top its energy is below zero, so it would form until it had pushed the Fermi level back.", "The remaining notes are on the crystal's structure and ground state.", "The crystal lies 42 meV per atom above another structure of this formula, one from the Materials Project in space group C2/m."], "on_the_method": {"known_error": "Twenty donors' levels were 0.15 eV from measured ones on average, but the seven deeper than 0.1 eV were 0.4 off and the worst 1.4; formation energies were 0.5 eV off for Schottky and Frenkel pairs, nearly all in halides, and a like calculation of neutral oxygen vacancies was 0.8 eV off."}}, "run_times": {"this_property": ["Our DFT code, r²SCAN single point (18 atoms, 24 k-points): 20 s on 4 vCPUs (Intel Xeon).", "Our DFT code, HSE06 single point with band energies (18 atoms, 40 k-points, bands at 3 k-points): 3.3 min on 16 vCPUs (Intel Xeon).", "Our DFT code, r²SCAN single point with band energies (18 atoms, 64 k-points, bands at 4 k-points): 29 s on 4 vCPUs (Intel Xeon).", "Our DFT code, r²SCAN DFPT Γ-point phonons, permittivity and Born charges with their ground state (18 atoms, 40 k-points, further k-points of its own for the field's response): 53 s on 16 vCPUs (Intel Xeon).", "pydefect, finite-size charge corrections, 17 runs: 2 to 5 s each on 4 vCPUs (AMD EPYC), summing to 44 s.", "Its runs, timed or not, include those on the perfect crystal, and any on an element, but not those behind its hull of competing phases."]}}